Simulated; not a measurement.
{"formula": "BaIn2Bi", "space_group": "P4/mmm", "property": "electric field gradients and quadrupole couplings", "method": {"name": "r²SCAN+rVV10", "program": "dft", "known_error": "In our tests on 74 crystals, 83 quadrupole couplings of various elements lay typically 10% from the measured ones, and within 25% four times in five, though small ones can be far off."}, "notes": ["The gradients are for atoms at rest. Vzz is the tensor's principal value of largest size. A coupling is the size of eQVzz/h, for the isotope's tabulated quadrupole moment Q (Stone, IAEA, INDC(NDS)-0833, 2021, and for Bi arXiv:2503.19488). The gradients are calculated with harder PAW data than usual, which can change the gradients at elements other than Bi by about a tenth.", "Spin–orbit coupling is left out, which can move the gradients at and beside In and Bi. In our tests it moved some heavy elements' by next to nothing, and Bi's in Bi₂Se₃ by over half."], "caution": "Some of these results are doubtful; see the notes after them.", "values": {"sites": {"Ba": {"Vzz_1e21_V_per_m2": 3.06, "asymmetry": 0.0, "isotope": "137Ba", "quadrupole_coupling_size_MHz": 17.5, "highest_NQR_line_MHz": 8.74}, "In": {"Vzz_1e21_V_per_m2": -7.0, "asymmetry": 0.54, "isotope": "115In", "quadrupole_coupling_size_MHz": 131, "highest_NQR_line_MHz": 21.3}, "Bi": {"Vzz_1e21_V_per_m2": 57.9, "asymmetry": 0.0, "Vzz_axis": "along c", "isotope": "209Bi", "quadrupole_coupling_size_MHz": 590, "highest_NQR_line_MHz": 98.4}}}, "structure": {"cell": {"a": 4.945, "c": 5.197}, "sites": [["Ba", "1a", 0, 0, 0], ["In", "2e", 0, 0.5, 0.5], ["Bi", "1c", 0.5, 0.5, 0]], "relaxed_in": "r²SCAN+rVV10", "starting_structure": "a calculated one from the Alexandria database"}, "ground_state": {"method": "r²SCAN+rVV10", "program": "dft", "energy_above_hull_meV_per_atom": 140, "magnetic_order": "none"}, "notes_on_the_results": {"notes": ["By Löwdin's projections, Bi's p orbital along the axis of Vzz holds 0.95 electrons, and the two across it 1.15 each on average. These counts move charge from anions to cations, so they compare only between sites with like neighbours, and to about 0.03 electron. In our tests such counts followed large changes of a gradient, but not always those of about 10%.", "At Ba and In, a coarser mesh of k-points may change the gradient by up to a quarter, or by 0.04 × 10²¹ V/m² where it is small.", "The remaining notes are on the crystal's structure and ground state.", "Another structure of this formula, one from Alexandria in space group Cmcm, lies 89 meV per atom below the crystal."]}, "run_times": {"this_property": ["r²SCAN+rVV10 single point with electric field gradients, 2 runs (4 atoms, 800 eV cutoff): 28 s (3,136 k-points) and 51 s (7,680 k-points) on 16 vCPUs (Intel Xeon).", "r²SCAN+rVV10 single point (4 atoms, 1,694 k-points): 16 s on 4 vCPUs (Intel Xeon).", "Together these used 22 vCPU-minutes."]}}